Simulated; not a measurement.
{"property": "capture of carriers at a defect's level", "host": "wurtzite AlN", "formula": "AlN", "space_group": "P6_3mc", "defect": "Ca on a site of Al next to Sc on a site of Al", "symbol": "Ca_Al–Sc_Al", "level": "(0/-1)", "series": ["Capture at the levels of Ca_Al–Sc_Al in wurtzite AlN", "Capture at the (0/-1) level of Ca_Al in wurtzite AlN, alone and with a neighbouring defect", "Capture at the (0/-1) level of Sc_Al in wurtzite AlN, alone and with a neighbouring defect"], "method": "Every value is calculated by DFT, and not measured, in our plane-wave PAW DFT code. Each is under its method's name: the screened hybrid HSE06; DD-r²SCAN, which is r²SCAN with a share of 1/ε∞ = 0.236 of unscreened exact exchange; the middle-range hybrid HISS; or plain r²SCAN, whose gap is too narrow. The cell has 160 sites, on r²SCAN's lattice, with one mean-value k-point and smooth cutoffs centred on 480 eV (HSE06 and HISS) and 510 eV (DD-r²SCAN and r²SCAN). Each charge's start came from a search of many sites, shapes and spins in r²SCAN and HSE06, on an earlier build. HSE06 relaxed those starts. To find two states that a downhill path joins, one charge's structure is then given the other charge and relaxed. Each method relaxed both states at those spins, and followed each along the line through the minima, with closed shells kept unpolarised. Lower electronic states were searched for at both minima's structures, and not at the other points. The points take a looser SCF tolerance than the default, which moved a test's energy by under 0.2 meV. Where the carrier leaves its orbital on the defect, the difference of the two curves is extended as a straight line. Levels have Kumagai and Oba's correction (Phys. Rev. B 89, 195205), and count from that method's own band edges. The ions beyond the cell are added, as a second vibration that a point charge displaces, to the relaxation energies, Huang–Rhys factors, light, barriers and cross-sections. Cross-sections follow Alkauskas, Yan and Van de Walle (Phys. Rev. B 90, 075202), on each method's anharmonic curves. All take HSE06's electron–phonon coupling with the bands within 26 meV of the edge, uncorrected for the cell's charge, and a point charge's Sommerfeld factor at HSE06's harmonic mean mass. That analysis is by our own code. There is no spin–orbit coupling, dispersion term, vibrational entropy or narrowing of the gap by vibrations.", "lab_check": {"result": "This kind missed most of the marks that were set before it was compared with measurements. Only its levels passed. The figures are HSE06's, mostly for Si, Ge and GaN, and no gate oxide or silicon nitride was checked.", "levels": "Passed in HSE06 and DD-r²SCAN, and missed in the other two. 55 of 57 were found, and missed by 0.13 eV on average (10% of the gap), and by up to 0.67. DD-r²SCAN's missed by 0.13, HISS's by 0.18 and r²SCAN's by 0.28. Differences within a host missed by 0.14 eV, which is 90% of their mean size, though those over 0.2 eV had the right sign in 93% of pairs. The only three in oxides (Ga₂O₃ and ZnO) were all about 0.4 eV too shallow (34 to 71% of their depth). HSE06's gaps of GaN and AlN are 8% too narrow, and the other hybrids' 5 to 16% too wide. Oxides' gaps may be further off.", "relaxation_energies": "Missed. 20 were too large by 0.17 eV on average (53% of the measured mean), as an offset and not a factor, and the other hybrids' were larger still. In GaN about 0.07 eV of that comes from how the measured ones are defined. Changes within a host were good to 28%, and those over 0.1 eV had the right sign in 96% of pairs. Ten phonon energies were 37% too low, largely as they leave out the ions beyond the cell.", "light": "Missed. All 16 energies were too low, by 0.45 eV on average (17%; DD-r²SCAN's missed by 12% and HISS's by 11%) and by up to 1.3 in ZnO, though changes over 0.2 eV within a host all had the right sign. Ten widths in GaN were within 11% on average, but their order was unreliable.", "cross_sections": "Missed badly. 30 of 44 got a value. The 16 that release under three times their relaxation energy were off by a median factor of 10, and by up to 10⁵. The other 14 were off by a median factor of about 6,000, and by up to 10¹⁰ or more, nearly all too low, as were all 7 at attractive centres.", "barriers": "Missed. The cross-sections' own had a value for only 11, which missed by 0.02 eV on average, or as much as their size. Of the 16 classical barriers on the curves, 8 were under 0.1 eV, and the rest were 0.12 to 2.3 eV. So a high barrier or a small cross-section here doesn't show that the real capture is slow."}, "known_error": "A random sample, of 69 levels of 25 defects, was repeated in HSE06 in a cell about twice as large, at one k-point. In gaps over 2 eV the levels moved by 0.3% of the gap on average, the relaxation energies by 1.5% of their mean and the barriers by 5% of theirs. In narrower gaps those were 1.3%, 7% and 27%, the last mostly in a few cases. Cross-sections typically moved under twofold, but at worst by over 10⁵ (in Ge). By the later, fuller set of those repeats, about one in nine distances between the minima, and one in seven Huang–Rhys factors, moved by 10% or more. Searching 26 crossings in all coordinates changed their barriers by about 20% of their mean, and lowered 5 by over 0.1 eV. In a small cell, VASP's HSE06 repeated 172 sums of the two relaxation energies to 0.3% of their mean in the wider gaps, and to 0.5% in the narrower. In one more it ended in another electronic state, and was 55% higher. A barrier that rests on an extended curve is rough. Searching 61 defects again, with three times the random moves, found a lower state at 7 of their 183 stable charges (4%).", "definitions": "Q is the mass-weighted distance along the straight line from the higher charge's minimum (x = 0) to the lower's (x = 1). A charge's relaxation energy is its energy at the other's structure above its own minimum. Its phonon energy is from the cell's curvature along Q about that minimum, and its Huang–Rhys factor counts the phonons in its relaxation. A barrier on the curves is the least classical energy at which the two states meet, with the carrier at its band's edge. Tunnelling or a crossing off the line can make a real activation energy far lower, and a repulsive centre's field adds to it. Marcus's is (released − λ)²/4λ, for the mean relaxation energy λ, where the two are within twofold. A capture is inverted if it releases more than the final charge's relaxation energy. Light's energies are vertical ones, between the level and that band's edge. They're given where they lie in the gap and both charges keep the carrier on the defect, and don't show that it glows. A width is at half height, for a Gaussian. It takes one vibration along the line for all those in the cell, and so is narrower than they would give wherever soft and stiff ones both take part. A cross-section is for direct capture by many phonons alone, into one final structure, and is the coefficient over √(3kT/m), with the density-of-states mass. It leaves out capture through excited or hydrogen-like states, other vibrations, Auger capture and light, so a real one can be far larger. The carrier is taken to be in its band, though many oxides trap holes by themselves. A host's atom between the sites, with an empty site beside it, has sometimes just swung aside by about 1 Å, with its bonds whole. A small v is a vacancy.", "notes_with_values_in_HSE06_unless_they_name_another_method": ["Some of these results are doubtful; see the notes after them."], "band_gap_eV": {"HSE06": 5.59, "DD-r²SCAN": 6.65, "HISS": 6.62, "r²SCAN": 4.91}, "level_above_valence_band_eV": {"HSE06": 1.0, "DD-r²SCAN": 1.54, "HISS": 1.44, "r²SCAN": 0.56}, "distance_between_the_minima_u½Å": {"HSE06": 1.49, "DD-r²SCAN": 1.49, "HISS": 1.48, "r²SCAN": 1.37}, "longest_move_of_an_atom_Å": {"HSE06": 0.14, "DD-r²SCAN": 0.13, "HISS": 0.14, "r²SCAN": 0.13}, "part_of_each_relaxation_energy_from_ions_beyond_the_cell_eV": 0.2, "states": [{"charge": 0, "net_spin_μB": 1, "structure_in_HSE06": "One Ca lies on a 4-fold site of Al, with 4 N at 2.18 to 2.23 Å. One Sc lies on a 4-fold site of Al, with 5 N at 2.00 to 2.88 Å. Those two atoms are 3.18 Å apart.", "relaxation_energy_eV": {"HSE06": 0.68, "DD-r²SCAN": 0.83, "HISS": 0.9, "r²SCAN": 0.4}, "phonon_energy_meV": {"HSE06": 46, "DD-r²SCAN": 49, "HISS": 51, "r²SCAN": 39}, "Huang_Rhys_factor": {"HSE06": 12.0, "DD-r²SCAN": 15.0, "HISS": 15.0, "r²SCAN": 7.0}}, {"charge": -1, "net_spin_μB": 0, "structure_in_HSE06": "One Ca lies on a 4-fold site of Al, with 4 N at 2.19 to 2.23 Å. One Sc lies on a 4-fold site of Al, with 5 N at 2.00 to 2.89 Å. Those two atoms are 3.18 Å apart.", "relaxation_energy_eV": {"HSE06": 0.83, "DD-r²SCAN": 0.89, "HISS": 0.94, "r²SCAN": 0.69}, "phonon_energy_meV": {"HSE06": 50, "DD-r²SCAN": 52, "HISS": 54, "r²SCAN": 47}, "Huang_Rhys_factor": {"HSE06": 14.0, "DD-r²SCAN": 15.0, "HISS": 15.0, "r²SCAN": 12.0}}], "electron_capture": {"reaction": "Ca_Al–Sc_Al(0) + e⁻ → Ca_Al–Sc_Al(-1)", "centre": "neutral", "energy_released_eV": {"HSE06": 4.6, "DD-r²SCAN": 5.11, "HISS": 5.17, "r²SCAN": 4.34}, "barrier_on_the_curves_eV": {"HSE06": "over 2.5", "DD-r²SCAN": "over 2.5", "HISS": "over 2.5", "r²SCAN": "over 2.5"}, "Marcus's_barrier_eV": {"HSE06": "over 2.5", "DD-r²SCAN": "over 2.5", "HISS": "over 2.5", "r²SCAN": "over 2.5"}, "emitted_light_eV": {"HSE06": 3.77, "DD-r²SCAN": 4.21, "HISS": 4.23, "r²SCAN": 3.66}, "its_width_at_0_K_eV": {"HSE06": 0.55, "DD-r²SCAN": 0.57, "HISS": 0.58, "r²SCAN": 0.52}, "absorbed_light_that_frees_the_carrier_eV": {"HSE06": 5.28, "DD-r²SCAN": 5.94, "HISS": 6.07, "r²SCAN": 4.75}, "doubts_on_the_cross_section": "In HSE06 the capture releases over three times its relaxation energy, where one vibration gives far too little, and other routes usually take over.", "direct_multiphonon_cross_section_at_300_K_cm²": {"HSE06": "under 1e-24", "DD-r²SCAN": "under 1e-24", "HISS": "under 1e-24", "r²SCAN": "under 1e-24"}, "in_HSE06": {"coupling_eV_per_u½Å": 0.0053, "coupling_taken_at": "Ca_Al–Sc_Al(0)", "Sommerfeld_factor_at_300_K": 1.0}}, "hole_capture": {"reaction": "Ca_Al–Sc_Al(-1) + h⁺ → Ca_Al–Sc_Al(0)", "centre": "attractive", "energy_released_eV": {"HSE06": 1.0, "DD-r²SCAN": 1.54, "HISS": 1.44, "r²SCAN": 0.56}, "barrier_rests_on_an_extended_curve_in": "HSE06, DD-r²SCAN, HISS and r²SCAN", "barrier_on_the_curves_eV": {"HSE06": 0.03, "HISS": 0.09, "r²SCAN": 0.03}, "Marcus's_barrier_eV": {"HSE06": 0.02, "DD-r²SCAN": 0.13, "HISS": 0.08, "r²SCAN": 0.0}, "emitted_light_eV": {"HSE06": 0.31, "DD-r²SCAN": 0.71, "HISS": 0.55, "r²SCAN": 0.16}, "its_width_at_0_K_eV": {"DD-r²SCAN": 0.52}, "absorbed_light_that_frees_the_carrier_eV": {"HSE06": 1.83, "DD-r²SCAN": 2.43, "HISS": 2.38, "r²SCAN": 1.25}, "doubts_on_the_cross_section": "With the coupling at Ca_Al–Sc_Al(-1) instead, HSE06 gives 9.7e-16 cm², though that coupling may be another orbital's. A value over 2.7e-14 cm² passes what s-wave scattering allows at 300 K, so it only shows that the capture is very fast.", "direct_multiphonon_cross_section_at_300_K_cm²": {"HSE06": 3.3e-14, "DD-r²SCAN": 2e-15, "HISS": 8.9e-15, "r²SCAN": 4.1e-14}, "its_range_among_the_hybrids_in_decades": 1.2, "in_HSE06": {"coupling_eV_per_u½Å": 0.023, "coupling_taken_at": "Ca_Al–Sc_Al(0)", "Sommerfeld_factor_at_300_K": 16.0, "coefficient_at_300_K_cm³_per_s": 3.1e-07, "cross_section_cm²": {"150 K": 6.2e-14, "450 K": 2.4e-14}, "its_activation_energy_near_300_K_eV": -0.02}}, "agreement_between_methods": {"the_level_lies": {"in the gap's lower half": "HSE06, DD-r²SCAN, HISS and r²SCAN"}, "the_lower_barrier_on_the_curves_is": {"the hole's": "HSE06, DD-r²SCAN, HISS and r²SCAN"}, "the_electron's_capture_is": {"inverted": "HSE06, DD-r²SCAN, HISS and r²SCAN"}, "the_hole's_capture_is": {"inverted": "HSE06, DD-r²SCAN, HISS and r²SCAN"}, "range_of_λ_among_the_hybrids_as_percent_of_its_mean": 19}, "atoms_in_HSE06": {"orbital_that_takes_the_carrier": "By Löwdin's projections at x = 0.5 and one k-point, which can make like atoms differ, it has 64% on N7 (mostly p), 6% on N10 (mostly p) and 5% on N11 (mostly p), and 3% on the half of the atoms that is furthest from the defect.", "bonds_and_near_distances_that_change_most_Å_from_0_to_-1": ["Al2–N7 1.934 → 1.835", "Al3–N7 1.904 → 1.822", "Al1–N7 1.900 → 1.821", "N4–Ca1 2.978 → 3.049", "N8–Al1 1.871 → 1.910", "N9–Al3 1.870 → 1.907"], "columns": "atom | place at x = 0, in Å from the defect's middle | move to x = 1, in Å | moments at x = 0 and 1, in μB | Bader charges likewise", "nearest_atoms": ["Ca1 | -0.85 -0.45 1.26 | 0.08 -0.04 0.05 | 0.07 0.00 | 1.44 1.43", "Sc1 | 0.85 0.45 -1.26 | -0.01 0.00 0.00 | 0.00 0.00 | 1.92 1.91", "N1 | 1.02 0.55 0.73 | 0.04 0.02 -0.02 | 0.01 0.00 | -2.21 -2.21", "N2 | 2.52 -0.57 -1.81 | 0.00 0.00 0.00 | 0.00 0.00 | -2.34 -2.35", "N3 | 0.81 2.41 -1.80 | 0.00 0.01 -0.01 | 0.00 0.00 | -2.34 -2.35", "N4 | -0.90 -0.56 -1.71 | 0.00 -0.01 -0.02 | 0.01 0.00 | -2.35 -2.36", "N5 | -0.75 -2.54 0.66 | 0.00 -0.04 -0.02 | 0.01 0.00 | -2.38 -2.40", "N6 | -0.76 -0.47 3.48 | 0.01 0.00 0.06 | 0.01 0.00 | -2.40 -2.41", "N7 | -2.68 0.64 0.60 | 0.12 -0.06 0.05 | 0.65 0.00 | -1.80 -2.40", "Al1 | -3.98 -0.51 1.37 | 0.07 0.07 -0.04 | 0.02 0.00 | 2.48 2.48", "Al2 | -2.40 0.45 -1.30 | 0.01 -0.01 0.13 | 0.02 0.00 | 2.48 2.48", "Al3 | -2.34 2.35 1.37 | -0.01 -0.09 -0.04 | 0.02 0.00 | 2.48 2.48", "N8 | -3.85 -2.27 0.75 | -0.01 0.00 0.00 | 0.00 0.00 | -2.48 -2.48", "N9 | -0.75 3.11 0.75 | -0.01 0.01 0.00 | 0.00 0.00 | -2.48 -2.49", "N10 | -5.44 0.43 0.74 | -0.02 -0.01 0.01 | 0.06 0.00 | -2.44 -2.49", "N11 | -3.89 3.15 0.74 | 0.00 0.02 0.01 | 0.05 0.00 | -2.45 -2.49"]}, "curves_in_HSE06": {"columns": "x | Q in u½Å | the cell's energy in eV above its own minimum, of Ca_Al–Sc_Al(0) | of Ca_Al–Sc_Al(-1). Brackets mark a point that the curve leaves out, as one charge's electrons are changing their state there or before it, and a dash one that wasn't obtained.", "points": ["-2.21 | -3.30 | 2.585 | 5.741", "-1.60 | -2.39 | 1.389 | 3.911", "-1.04 | -1.55 | 0.595 | 2.480", "-0.50 | -0.75 | 0.141 | 1.388", "0.00 | 0.00 | 0.000 | 0.631", "0.25 | 0.37 | 0.035 | 0.359", "0.50 | 0.75 | 0.137 | 0.161", "0.75 | 1.12 | 0.299 | 0.041", "1.00 | 1.49 | (0.484) | 0.000", "1.46 | 2.18 | (0.692) | 0.145", "1.94 | 2.90 | – | 0.606", "2.43 | 3.62 | – | 1.405", "2.93 | 4.37 | – | 2.604"]}, "host_crystal": {"primitive_cell_Å": ["3.1071 0.0000 0.0000", "-1.5536 2.6908 0.0000", "0.0000 0.0000 4.9789"], "supercell_matrix": [[-4, 0, 0], [1, -2, 2], [2, 5, 0]], "nearest_image_Å": 12.4, "means_over_directions_in_r²SCAN": {"optical_permittivity": 4.24, "static_permittivity": 8.23, "mean_longitudinal_optical_phonon_meV": 113}, "masses_of_one_band_and_valley_in_HSE06": {"electron": {"density_of_states": 0.3, "harmonic_mean": 0.3}, "hole": {"density_of_states": 1.6, "harmonic_mean": 0.64}}}, "notes_on_the_results": {"notes_with_values_in_HSE06_unless_they_name_another_method": ["In HSE06 the carrier changes its orbital on the defect between the minima. The curves keep to one orbital, so barriers beyond that change are less sure."]}, "run_times": ["HSE06 relaxation and search for lower electronic states in our DFT code, 3 runs (160 atoms): 15 to 23 s each on one H100.", "HSE06 in our DFT code: both charges' relaxations, the points of both curves, and the searches for lower electronic states (160 atoms): 159 s on one H100.", "HSE06 relaxation of the perfect supercell, and band edges in the primitive cell, in our DFT code (160 atoms): 16 s on one H200.", "HSE06 electron–phonon couplings with the band edges in our DFT code (160 atoms): 87 s on one H100.", "DD-r²SCAN in our DFT code: both charges' relaxations, the points of both curves, and the searches for lower electronic states (160 atoms): 180 s on one H100.", "DD-r²SCAN relaxation of the perfect supercell, and band edges in the primitive cell, in our DFT code (160 atoms): 17 s on one H200.", "HISS in our DFT code: both charges' relaxations, the points of both curves, and the searches for lower electronic states (160 atoms): 164 s on one H100.", "HISS relaxation of the perfect supercell, and band edges in the primitive cell, in our DFT code (160 atoms): 34 s on one H200.", "r²SCAN in our DFT code: both charges' relaxations, the points of both curves, and the searches for lower electronic states (160 atoms): 551 s on 32 vCPUs (Intel Xeon 6975P-C).", "r²SCAN relaxation of the perfect supercell, and band edges in the primitive cell, in our DFT code (160 atoms): 12 s on one H200."]}